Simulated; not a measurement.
{"formula": "Rb2SnTeS2", "space_group": "C2/m", "property": "band gap", "method": {"name": "HSE06, without phonons or spin–orbit coupling, but for the values that name the coupling", "program": "dft", "known_error": "In our tests on 150 semiconductors to which it gave 1 to 4 eV, HSE06 missed the measured gap by 0.3 eV on average, and was up to about 1 eV too narrow in ionic ones."}, "notes": ["The change that spin–orbit coupling makes to the gap is from HSE06 made self-consistent with it.", "In our tests on 16 gaps under 4 eV, HSE06 with the coupling was 0.2 eV narrower than measured on average, and it can be 1 eV narrower in an ionic crystal.", "Coordinates of k are in the reciprocal axes of the conventional cell."], "structure": {"cell": {"a": 14.165, "b": 7.183, "c": 10.35, "beta": 126.28}, "sites": [["Rb", "4i", 0.0734, 0, 0.3634], ["Rb", "4i", 0.2732, 0, 0.1436], ["Sn", "4i", 0.377, 0, 0.8097], ["Te", "4i", 0.3973, 0, 0.5682], ["S", "4g", 0, 0.2453, 0], ["S", "4i", 0.1963, 0, 0.7701]], "relaxed_in": "r²SCAN+rVV10", "starting_structure": "a calculated one from the Open Quantum Materials Database"}, "values": {"band_gap_eV": 2.47, "gap_type": "indirect", "valence_top_at": "zone-boundary point k = (1, 0, 0)", "conduction_bottom_at": "Γ", "least_direct_gap_eV": 2.72, "least_direct_gap_at": "zone-boundary point k = (1, 0, −0.5)", "band_gap_with_spin_orbit_eV": 2.42, "least_direct_gap_with_spin_orbit_eV": 2.59}, "ground_state": {"method": "r²SCAN+rVV10", "program": "dft", "energy_above_hull_meV_per_atom": 5, "band_gap_eV": 1.96, "band_gap_with_spin_orbit_eV": 1.92, "magnetic_order": "none"}, "notes_on_the_results": {"notes": ["The remaining notes are on the crystal's structure and ground state.", "The crystal's relaxation began in space group P-1 with 12 atoms in the primitive cell, and ended within 0.03 Å of the higher symmetry of space group C2/m."]}, "run_times": {"this_property": ["HSE06 single point with band energies (12 atoms, 36 k-points, bands at 8 k-points): 32 s on 32 vCPUs (Intel Xeon).", "HSE06 single point with band energies (12 atoms, 12 k-points, bands at 1 k-point): 19 s on 16 vCPUs (Intel Xeon).", "HSE06+SOC single point with band energies (12 atoms, 12 k-points, bands at 1 k-point): 73 s on 16 vCPUs (Intel Xeon).", "Together these used 42 vCPU-minutes."]}}